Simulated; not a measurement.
{"material": "amorphous SiO₂/largely crystalline HfO₂ with an oxide layer of 75% Ga and 25% C", "family": "dipole layers between amorphous silica and largely crystalline hafnia", "design": {"dopant": "C", "codopant": "Ga", "share": 75}, "added_cations_1e14_per_cm2": {"C": 1.81, "Ga": 5.44}, "method": "Learned potentials made this structure. NEP89 quenched the two films, and PET-MAD relaxed them, and then, with every mass set to 25 u, melted the middle of the stack at 5000 K, held it at 3200 K for 4.5 ps, cooled it to 1400 K in 9 ps and then to 100 K, and relaxed it. r²SCAN at 500 eV (PAW, Γ point, dipole correction) then relaxed it for up to 12 steps, towards 0.12 eV/Å. Atoms tagged 0 stayed where the potentials put them, and those tagged 2 moved as one body. The undoped stacks' and crystalline oxides' values were calculated beforehand in the DFT code, with the same PAW files. A threshold shift is the vacuum step of a blank, which is the same stack with a layer of HfO₂, less this stack's. In trials with C alone, no chain of bonds joined the silica to the hafnia in 12 of 16 cells. The shift of such a cell is that of two separate faces with the oxide between them, and not of a bonded gate stack. About half of the carbon was free CO₂.", "check_against_measurements": "This method missed its check: for six elements, differences between mean shifts were 0.32 V off, where 0.25 was allowed and predicting no change gives 0.44. That supports a large change's direction, and not its size. The other quantities are unchecked. No measured shift was compared for C. No measured shift was compared for Ga.", "limits": "There is no silicon channel, gate metal or fixed charge, and the layer was put at the interface by hand. The potentials have no explicit long-range electrostatics. PET-MAD's energies favour large dipoles more than r²SCAN's do, so it probably exaggerates differences between layers. The slab's free faces can set its gap. The melt's height is fixed by an assumed volume for each oxide, which the added thickness mostly repeats.", "note": "This is one small glass. Its step scatters from glass to glass by 0.6 to 1.2 V, depending on the layer, so only the mean of many is a prediction. A state's shares are as the DFT code divides it among the atoms, and another division would give other shares.", "zero_of_the_shifts": "The blank only adds HfO₂ to HfO₂, which should shift nothing, yet its vacuum step lies 0.26 ± 0.05 V from that of the stack with no layer, for an unknown cause. So the zero of these shifts is unsure by about that much, and those from the blank were mostly more negative than the measured ones.", "threshold_shift_of_all_cells_V": {"mean": 0.051, "standard_error": 0.082, "cells": 126, "mean_from_the_stack_with_no_layer": 0.314}, "r2SCAN": {"vacuum_step_hafnia_less_silica_eV": -0.814, "slab_gap_eV": 4.013, "highest_filled_state_shares": {"Si": 0.0, "O": 0.96, "Hf": 0.04, "Ga": 0.0, "C": 0.0}, "lowest_empty_state_shares": {"Si": 0.02, "O": 0.57, "Hf": 0.24, "Ga": 0.16, "C": 0.01}, "threshold_shift_V": -0.604, "largest_force_left_eV_per_angstrom": 0.096, "dopants": {"C": {"effective_coordination_number": 2.48, "oxygen_bond_angstrom": 1.218, "share_of_its_oxygens_on_Si": 0.2, "share_of_its_oxygens_on_Hf": 0.2}, "Ga": {"effective_coordination_number": 4.03, "oxygen_bond_angstrom": 1.877, "share_of_its_oxygens_on_Si": 0.27, "share_of_its_oxygens_on_Hf": 0.73}}, "Si_O_Si_bridges": 44, "oxygens_on_one_Si": 8, "O_O_bonds": 0}, "structure_from_the_learned_potentials": {"cell_angstrom": [10.5, 10.5, 29.0], "elements": "Si O O Si Si Si Si O O Si Si O Si O O O O O O Si O O Si O O O O Si O Si O Si O O O O O O Si O O O Si O Si O Si Si O Si O Si Si O O Si O O O O O O O Si O Si O O O O O O O O O Hf Hf Hf O O O Hf O Hf O Hf O Hf Hf Hf O O O Hf O O Hf Hf O O Hf Hf O O O Hf O O Hf O O Hf O O O O O Hf Hf O O Hf O O Hf O O Hf Hf O O O O O O O O O O O Hf O O O O O O O O O O Ga Ga Ga O Ga Ga O O Ga O O O C C", "tags": "000110000011010101110110011001011111011101001111100011011110010010101010121212222212222122112112112121211122111211212122112212222111211211211122111111111111111111111", "positions_angstrom": [[0.76, 0.581, 5.9], [4.452, 4.374, 8.066], [8.65, 3.185, 6.789], [5.639, 5.49, 13.315], [9.666, 5.087, 10.469], [4.683, 7.5, 6.599], [5.706, 1.906, 5.992], [0.191, 9.733, 6.606], [2.17, 0.05, 5.247], [8.631, 1.666, 6.2], [7.039, 6.802, 10.819], [4.606, 7.685, 10.297], [9.533, 9.768, 7.749], [2.891, 2.194, 15.475], [4.379, 6.017, 5.986], [2.152, 4.822, 15.76], [1.183, 1.844, 6.825], [1.82, 0.291, 10.918], [10.041, 3.797, 11.4], [9.164, 2.47, 11.748], [5.341, 3.475, 5.728], [5.663, 10.0, 9.225], [9.828, 2.164, 14.782], [3.704, 10.429, 7.502], [3.813, 7.754, 7.955], [4.999, 8.299, 20.191], [0.264, 6.272, 10.581], [9.352, 4.511, 7.392], [2.787, 3.875, 6.089], [3.685, 3.366, 12.256], [4.206, 8.718, 5.609], [2.129, 3.447, 14.861], [10.309, 10.047, 9.151], [8.839, 2.367, 16.005], [0.537, 3.181, 14.815], [7.601, 2.755, 11.469], [7.197, 1.58, 5.449], [6.861, 8.452, 11.073], [3.252, 4.298, 9.201], [8.347, 5.859, 11.07], [8.646, 0.603, 7.442], [3.54, 3.869, 10.732], [1.56, 3.396, 7.036], [2.054, 3.38, 8.582], [3.298, 7.336, 9.423], [5.144, 3.966, 12.745], [0.951, 7.573, 11.294], [3.387, 0.663, 11.11], [2.073, 8.073, 10.197], [7.62, 7.162, 7.748], [9.89, 1.242, 5.206], [4.726, 0.668, 8.532], [5.421, 9.064, 10.542], [3.592, 1.76, 12.268], [8.622, 8.436, 7.745], [0.261, 10.359, 10.671], [6.99, 6.734, 9.186], [3.898, 1.351, 9.718], [4.478, 5.99, 14.292], [9.582, 4.357, 8.989], [0.354, 4.46, 6.757], [0.018, 8.934, 11.45], [4.675, 0.869, 5.272], [4.265, 4.461, 6.441], [9.845, 1.09, 11.242], [3.661, 10.243, 5.877], [2.791, 5.824, 9.362], [8.454, 5.859, 7.164], [1.453, 7.166, 12.773], [5.608, 1.663, 7.609], [9.021, 2.424, 13.409], [6.298, 7.531, 6.861], [4.797, 4.531, 16.852], [6.633, 1.533, 23.791], [6.528, 7.544, 14.926], [5.195, 1.532, 22.266], [6.147, 8.807, 16.421], [10.45, 5.028, 22.261], [6.307, 10.281, 21.979], [9.078, 5.026, 23.73], [3.781, 6.788, 21.786], [10.445, 1.532, 22.262], [10.39, 0.633, 14.608], [5.192, 8.533, 22.271], [3.779, 10.285, 21.783], [7.78, 10.28, 23.363], [9.039, 3.272, 21.778], [2.68, 6.406, 19.938], [7.783, 6.78, 23.364], [7.783, 3.277, 23.361], [10.39, 9.718, 17.907], [2.204, 7.55, 15.921], [3.821, 8.537, 23.743], [4.797, 3.484, 18.429], [4.642, 5.366, 19.746], [9.033, 6.782, 21.779], [1.505, 8.682, 17.598], [9.668, 10.481, 19.602], [1.381, 8.532, 23.79], [7.445, 6.575, 19.278], [2.53, 6.782, 23.368], [6.716, 0.794, 18.52], [6.316, 3.28, 21.97], [8.668, 1.531, 18.711], [8.108, 9.853, 13.264], [4.014, 9.972, 19.566], [1.066, 3.28, 21.97], [6.638, 5.028, 23.791], [1.215, 3.253, 19.559], [10.248, 6.196, 15.347], [6.761, 3.04, 18.504], [2.532, 3.28, 23.365], [6.226, 1.83, 14.059], [10.142, 8.558, 20.185], [1.059, 6.782, 21.977], [5.171, 1.185, 19.943], [1.057, 10.283, 21.977], [8.858, 7.77, 18.74], [2.528, 10.283, 23.367], [9.073, 8.532, 23.734], [8.069, 7.908, 16.844], [8.132, 6.405, 15.427], [3.823, 1.532, 23.74], [3.788, 3.278, 21.782], [8.59, 3.361, 17.667], [6.308, 6.783, 21.98], [1.386, 5.029, 23.791], [10.444, 8.533, 22.263], [5.199, 5.029, 22.267], [1.202, 5.108, 20.259], [5.003, 1.738, 17.18], [7.873, 9.617, 19.151], [9.029, 10.283, 21.777], [0.144, 7.038, 17.923], [2.922, 2.882, 18.832], [6.633, 8.531, 23.794], [2.44, 8.342, 19.407], [2.545, 5.934, 17.994], [1.38, 1.535, 23.792], [5.404, 9.732, 18.194], [3.826, 6.098, 16.21], [5.071, 7.272, 17.394], [3.827, 5.031, 23.736], [9.073, 1.527, 23.736], [7.151, 0.154, 16.564], [4.413, 9.948, 11.48], [0.371, 1.549, 20.155], [2.778, 10.384, 17.968], [1.533, 10.197, 15.817], [7.067, 4.941, 13.977], [8.07, 5.051, 16.802], [0.799, 5.538, 17.0], [3.416, 0.755, 16.463], [5.91, 1.122, 15.589], [8.712, 7.613, 13.351], [0.997, 7.299, 14.509], [5.695, 6.88, 19.174], [0.08, 3.972, 17.979], [5.979, 6.232, 11.92], [6.957, 3.135, 13.156], [2.608, 3.857, 13.353], [4.681, 10.144, 15.562], [0.101, 8.988, 14.617], [0.548, 10.096, 15.04], [8.416, 8.749, 13.292]]}, "structure_after_r2SCAN": {"cell_angstrom": [10.5, 10.5, 29.0], "elements": "Si O O Si Si Si Si O O Si Si O Si O O O O O O Si O O Si O O O O Si O Si O Si O O O O O O Si O O O Si O Si O Si Si O Si O Si Si O O Si O O O O O O O Si O Si O O O O O O O O O Hf Hf Hf O O O Hf O Hf O Hf O Hf Hf Hf O O O Hf O O Hf Hf O O Hf Hf O O O Hf O O Hf O O Hf O O O O O Hf Hf O O Hf O O Hf O O Hf Hf O O O O O O O O O O O Hf O O O O O O O O O O Ga Ga Ga O Ga Ga O O Ga O O O C C", "tags": "000110000011010101110110011001011111011101001111100011011110010010101010121212222212222122112112112121211122111211212122112212222111211211211122111111111111111111111", "positions_angstrom": [[0.76, 0.581, 5.9], [4.452, 4.374, 8.066], [8.65, 3.185, 6.789], [5.785, 5.424, 13.254], [9.725, 5.102, 10.444], [4.683, 7.5, 6.599], [5.706, 1.906, 5.992], [0.191, 9.733, 6.606], [2.17, 0.05, 5.247], [8.631, 1.666, 6.2], [7.092, 6.787, 10.79], [4.637, 7.663, 10.287], [9.533, 9.768, 7.749], [3.132, 2.006, 15.296], [4.379, 6.017, 5.986], [2.364, 4.599, 15.718], [1.183, 1.844, 6.825], [1.884, 0.251, 10.919], [10.165, 3.835, 11.375], [9.304, 2.483, 11.672], [5.341, 3.475, 5.728], [5.667, 9.985, 9.203], [10.001, 1.978, 14.664], [3.704, 10.429, 7.502], [3.813, 7.754, 7.955], [5.389, 8.056, 19.967], [0.294, 6.311, 10.49], [9.352, 4.511, 7.392], [2.787, 3.875, 6.089], [3.793, 3.321, 12.212], [4.206, 8.718, 5.609], [2.306, 3.26, 14.782], [10.346, 10.017, 9.126], [8.995, 2.143, 15.876], [0.722, 2.974, 14.794], [7.751, 2.767, 11.369], [7.197, 1.58, 5.449], [6.904, 8.433, 11.042], [3.263, 4.288, 9.201], [8.408, 5.866, 11.036], [8.646, 0.603, 7.442], [3.614, 3.828, 10.699], [1.56, 3.396, 7.036], [2.054, 3.38, 8.582], [3.326, 7.325, 9.418], [5.264, 3.892, 12.677], [1.005, 7.58, 11.224], [3.444, 0.625, 11.112], [2.099, 8.107, 10.118], [7.62, 7.162, 7.748], [9.89, 1.242, 5.206], [4.726, 0.668, 8.532], [5.46, 9.04, 10.522], [3.687, 1.718, 12.256], [8.622, 8.436, 7.745], [0.33, 10.341, 10.632], [6.997, 6.711, 9.169], [3.912, 1.34, 9.72], [4.593, 5.888, 14.198], [9.582, 4.357, 8.989], [0.354, 4.46, 6.757], [0.072, 8.93, 11.424], [4.675, 0.869, 5.272], [4.265, 4.461, 6.441], [9.958, 1.114, 11.133], [3.661, 10.243, 5.877], [2.815, 5.814, 9.396], [8.454, 5.859, 7.164], [1.597, 7.13, 12.647], [5.608, 1.663, 7.609], [9.204, 2.353, 13.317], [6.298, 7.531, 6.861], [5.018, 4.304, 16.677], [7.084, 1.278, 23.565], [6.749, 7.326, 14.693], [5.646, 1.277, 22.04], [6.387, 8.605, 16.182], [10.901, 4.772, 22.035], [6.758, 10.026, 21.753], [9.528, 4.771, 23.504], [4.232, 6.532, 21.56], [10.896, 1.277, 22.036], [10.582, 0.462, 14.442], [5.643, 8.278, 22.045], [4.23, 10.03, 21.557], [8.231, 10.026, 23.137], [9.49, 3.017, 21.552], [3.01, 6.183, 19.797], [8.234, 6.525, 23.138], [8.234, 3.022, 23.135], [10.668, 9.516, 17.689], [2.429, 7.375, 15.772], [4.272, 8.282, 23.517], [5.057, 3.243, 18.244], [4.96, 5.115, 19.512], [9.484, 6.527, 21.553], [1.779, 8.457, 17.474], [9.965, 10.269, 19.398], [1.832, 8.277, 23.564], [7.77, 6.29, 19.061], [2.981, 6.527, 23.142], [7.024, 0.568, 18.292], [6.767, 3.025, 21.744], [8.962, 1.337, 18.54], [8.248, 9.73, 13.224], [4.352, 9.709, 19.363], [1.517, 3.025, 21.744], [7.089, 4.773, 23.565], [1.48, 3.017, 19.337], [10.466, 6.0, 15.163], [7.016, 2.813, 18.31], [2.983, 3.025, 23.139], [6.404, 1.645, 13.844], [10.501, 8.336, 19.942], [1.51, 6.527, 21.751], [5.517, 0.938, 19.729], [1.508, 10.028, 21.751], [9.128, 7.565, 18.551], [2.979, 10.028, 23.141], [9.524, 8.277, 23.508], [8.283, 7.695, 16.662], [8.372, 6.209, 15.249], [4.274, 1.277, 23.514], [4.239, 3.023, 21.556], [8.825, 3.182, 17.516], [6.759, 6.528, 21.754], [1.837, 4.774, 23.565], [10.895, 8.278, 22.037], [5.65, 4.774, 22.041], [1.525, 4.858, 20.05], [5.256, 1.515, 16.972], [8.17, 9.398, 18.964], [9.48, 10.028, 21.551], [0.374, 6.829, 17.725], [3.162, 2.665, 18.579], [7.084, 8.276, 23.568], [2.777, 8.122, 19.278], [2.787, 5.813, 17.858], [1.831, 1.28, 23.566], [5.715, 9.501, 17.967], [4.04, 5.894, 16.121], [5.357, 7.051, 17.196], [4.278, 4.776, 23.51], [9.524, 1.272, 23.51], [7.417, -0.063, 16.32], [4.467, 9.914, 11.476], [0.738, 1.278, 19.932], [3.088, 10.126, 17.774], [1.759, 10.041, 15.636], [7.22, 4.816, 13.847], [8.298, 4.83, 16.583], [1.006, 5.335, 16.843], [3.657, 0.544, 16.264], [6.15, 0.917, 15.381], [8.922, 7.505, 13.198], [1.195, 7.165, 14.394], [6.02, 6.621, 18.946], [0.312, 3.779, 17.81], [6.041, 6.181, 11.857], [7.058, 3.046, 13.043], [2.704, 3.8, 13.292], [4.92, 9.937, 15.349], [0.235, 8.813, 14.595], [0.731, 9.933, 14.923], [8.587, 8.634, 13.21]]}, "run_times": ["melt and quench of 2 cells with the learned potential PET-MAD, 64 runs (165 atoms): 2,053 to 5,381 s each on 4 vCPUs (AMD EPYC, Intel Xeon).", "r²SCAN relaxation, 126 runs (165 atoms): 139 to 1,157 s each on 16 vCPUs (AMD EPYC, Intel Xeon).", "HSE06 single point, 4 runs (165 atoms): 400 to 751 s each on 16 vCPUs (AMD EPYC, Intel Xeon)."]}